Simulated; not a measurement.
{"formula": "Ag3ScF6", "space_group": "P6_322", "property": "phonon spectrum", "method": {"name": "harmonic phonons by finite displacements in r²SCAN", "program": "Our DFT code for the forces and phonopy 4.13 for the interpolation, with our own scripts for the force constants and sums", "known_error": "In our tests of r²SCAN, 11 of 136 crystals with a measured structure had an imaginary mode, and in 7 crystals whose lowest mode was at 20i to 73i cm⁻¹, VASP's lay within 9 cm⁻¹ of it."}, "notes": ["The force constants are from frozen waves at 4 distinct wavevectors, on a superlattice that is at least 11 Å across.", "The LO–TO splitting is from Born charges and ε∞ found by perturbation theory in our DFT code with r²SCAN.", "The zone's boundary is listed only where a wave doubles the cell.", "The dispersion's lines are in the reciprocal axes of the conventional cell, and run from Γ up to the wave that doubles the primitive cell. A point with * is interpolated, which is least sure for the lowest branches, and can make a real mode imaginary. At ζ = 0 the longitudinal modes have their shift for that direction.", "A negative frequency is an imaginary one.", "The remaining notes are on the crystal's structure and ground state.", "r²SCAN puts Cu's and Ag's filled d levels too high, so such a compound's gap is typically 1 to 2 eV too narrow, and can close."], "caution": "Some of these results are doubtful; see the notes after them.", "values": {"has_imaginary_modes": true, "most_imaginary_frequency_cm-1": -20, "most_imaginary_at": "M", "highest_frequency_cm-1": 575, "optical_frequencies_at_gamma_cm-1": [37, 37, 44, 44, 51, 51, 56, 59, 63, 67, 67, 68, 70, 70, 78, 78, 95, 98, 98, 117, 117, 125, 125, 147, 164, 164, 170, 170, 176, 185, 214, 214, 216, 217, 217, 233, 233, 248, 248, 255, 258, 258, 263, 266, 266, 371, 371, 371, 371, 420, 420, 422, 422, 455, 505, 505, 575], "frequencies_at_zone_boundary_cm-1": {"M": [-20, -8, 19, 25, 28, 33, 34, 34, 35, 59, 60, 65, 68, 71, 72, 72, 80, 89, 89, 101, 103, 106, 116, 121, 125, 127, 133, 154, 164, 175, 177, 181, 185, 186, 191, 192, 219, 228, 231, 245, 247, 250, 253, 254, 271, 273, 277, 286, 379, 380, 389, 405, 420, 438, 450, 455, 467, 488, 499, 500], "L": [-18, -18, 18, 18, 23, 23, 37, 37, 52, 52, 64, 64, 71, 71, 73, 73, 76, 76, 96, 96, 105, 105, 121, 121, 124, 124, 146, 146, 172, 172, 180, 180, 183, 183, 191, 191, 224, 224, 238, 238, 239, 239, 263, 263, 272, 272, 281, 281, 379, 379, 399, 399, 431, 431, 442, 442, 484, 484, 500, 500], "A": [21, 21, 25, 25, 44, 44, 49, 49, 55, 55, 59, 59, 68, 68, 71, 71, 76, 76, 89, 89, 90, 90, 102, 102, 134, 134, 164, 164, 169, 169, 184, 184, 204, 204, 219, 219, 220, 220, 231, 231, 248, 248, 261, 261, 264, 264, 265, 265, 364, 364, 381, 381, 411, 411, 429, 429, 505, 505, 575, 575]}, "dispersion_cm-1": {"(ζ, 0, 0)": {"ζ = 0": [0, 0, 0, 37, 37, 44, 44, 51, 51, 56, 59, 63, 67, 67, 68, 70, 70, 78, 78, 95, 98, 112, 117, 117, 125, 127, 147, 164, 170, 170, 172, 176, 185, 214, 214, 216, 217, 230, 233, 233, 248, 248, 255, 258, 258, 263, 266, 275, 371, 371, 371, 378, 421, 422, 422, 455, 504, 505, 505, 575], "ζ = 1/4*": [-11, 19, 25, 30, 35, 36, 42, 44, 49, 51, 56, 64, 66, 68, 69, 73, 75, 83, 86, 99, 99, 107, 121, 123, 124, 125, 145, 158, 164, 166, 172, 182, 184, 199, 201, 201, 224, 226, 232, 241, 245, 249, 252, 256, 265, 272, 274, 282, 372, 375, 384, 385, 420, 432, 439, 447, 497, 502, 503, 529], "ζ = 1/2": [-20, -8, 19, 25, 28, 33, 34, 34, 35, 59, 60, 65, 68, 71, 72, 72, 80, 89, 89, 101, 103, 106, 116, 121, 125, 127, 133, 154, 164, 175, 177, 181, 185, 186, 191, 192, 219, 228, 231, 245, 247, 250, 253, 254, 271, 273, 277, 286, 379, 380, 389, 405, 420, 438, 450, 455, 467, 488, 499, 500]}, "(ζ, ζ, 0)": {"ζ = 0": [0, 0, 0, 37, 37, 44, 44, 51, 51, 56, 59, 63, 67, 67, 68, 70, 70, 78, 78, 95, 98, 112, 117, 117, 125, 127, 147, 164, 170, 170, 172, 176, 185, 214, 214, 216, 217, 230, 233, 233, 248, 248, 255, 258, 258, 263, 266, 275, 371, 371, 371, 378, 421, 422, 422, 455, 504, 505, 505, 575], "ζ = 1/3*": [-11, -11, -5, 22, 25, 25, 33, 34, 34, 56, 56, 61, 70, 70, 74, 80, 84, 84, 94, 98, 98, 107, 114, 114, 123, 136, 142, 142, 175, 175, 178, 179, 179, 183, 183, 197, 223, 223, 233, 246, 249, 249, 253, 253, 273, 275, 275, 287, 371, 393, 393, 409, 432, 441, 441, 457, 457, 475, 500, 500], "ζ = 1/2": [-20, -8, 19, 25, 28, 33, 34, 34, 35, 59, 60, 65, 68, 71, 72, 72, 80, 89, 89, 101, 103, 106, 116, 121, 125, 127, 133, 154, 164, 175, 177, 181, 185, 186, 191, 192, 219, 228, 231, 245, 247, 250, 253, 254, 271, 273, 277, 286, 379, 380, 389, 405, 420, 438, 450, 455, 467, 488, 499, 500]}, "(0, 0, ζ)": {"ζ = 0": [0, 0, 0, 37, 37, 44, 44, 51, 51, 56, 59, 63, 67, 67, 68, 70, 70, 78, 78, 95, 98, 98, 117, 117, 125, 125, 164, 164, 170, 170, 176, 184, 211, 214, 214, 216, 217, 217, 233, 233, 248, 248, 255, 258, 258, 266, 266, 273, 371, 371, 371, 371, 421, 421, 422, 422, 505, 505, 574, 575], "ζ = 1/4*": [11, 12, 30, 31, 37, 42, 47, 47, 50, 57, 59, 62, 67, 68, 68, 72, 75, 79, 85, 87, 94, 98, 107, 112, 127, 134, 163, 166, 166, 171, 179, 184, 206, 209, 215, 218, 219, 223, 226, 235, 248, 248, 259, 259, 261, 264, 266, 271, 366, 366, 377, 378, 414, 415, 426, 427, 505, 505, 575, 575], "ζ = 1/2": [21, 21, 25, 25, 44, 44, 49, 49, 55, 55, 59, 59, 68, 68, 71, 71, 76, 76, 89, 89, 90, 90, 102, 102, 134, 134, 164, 164, 169, 169, 184, 184, 204, 204, 219, 219, 220, 220, 231, 231, 248, 248, 261, 261, 264, 264, 265, 265, 364, 364, 381, 381, 411, 411, 429, 429, 505, 505, 575, 575]}}, "density_of_states": {"bin_width_cm-1": 40, "percent_of_modes": [10, 16, 11, 7, 13, 8, 12, 1, 0, 6, 4, 3, 5, 1, 0], "percent_imaginary": 2.4}, "mean_frequency_cm-1": null, "zero_point_energy_meV_per_atom": null, "vibrational_entropy_J_per_K_mol_atoms": null, "isochoric_heat_capacity_J_per_K_mol_atoms": null}, "structure": {"cell": {"a": 5.696, "c": 10.866}, "sites": [["Ag", "2a", 0, 0, 0], ["Ag", "4f", "1/3", "2/3", 0.5541], ["Sc", "2c", "1/3", "2/3", 0.25], ["F", "12i", 0.0649, 0.3748, 0.1363]], "relaxed_in": "r²SCAN", "starting_structure": "a calculated one from the Alexandria database"}, "ground_state": {"method": "r²SCAN", "program": "our DFT code", "energy_above_hull_meV_per_atom": 45, "magnetic_order": "none"}, "notes_on_the_results": {"notes": ["There are imaginary modes at 2 of the 4 wavevectors that were calculated. The lowest calculated mode is 20i cm⁻¹ at M. It has 71% of its kinetic energy on Ag and 25% on F, and moves the atoms mostly perpendicular to c. So the crystal would probably distort at 0 K, unless zero-point motion prevents it. Heat can make such a structure stable, which harmonic phonons can't show.", "The optical frequencies at Γ are without the shift of the longitudinal modes, which takes none above the highest.", "The sums over the modes don't count as values, since they need every mode to be real. With every imaginary mode, which is 2.4% of all, taken as a real one of the same size, the sums over the zone give a mean frequency of 197 cm⁻¹, a zero-point energy of 36.6 meV per atom, and at 298 K an entropy of 36.7 and a heat capacity of 22.5 J/(K·mol of atoms). The lowest gap in the spectrum runs from 287 to 364 cm⁻¹."]}, "run_times": {"this_property": ["Our DFT code, r²SCAN single point (20 atoms, 144 k-points): 35 s on 4 vCPUs (Intel Xeon).", "Our DFT code, r²SCAN single point, 48 runs: from 27 s (20 atoms, 144 k-points) to 3.0 min (40 atoms, 72 k-points) on 16 vCPUs, summing to 73 min.", "Our DFT code, r²SCAN DFPT permittivity and Born charges with their ground state (20 atoms, 75 k-points, further k-points of its own for the field's response): 28 s on 16 vCPUs (AMD EPYC).", "phonopy, phonon spectrum and thermal properties from given force constants (20 atoms): 11 s on 4 vCPUs (Intel Xeon).", "phonopy, phonon density of states from given force constants (20 atoms): 4 s on 4 vCPUs (Intel Xeon).", "phonopy, phonon dispersion from given force constants (20 atoms): 2 s on 4 vCPUs (Intel Xeon).", "Together these used 20 vCPU-hours."]}}